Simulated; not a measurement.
{"formula": "Sc5Rh4Al", "space_group": "P4/mmm", "property": "Bader charges", "method": {"name": "r²SCAN, with Bader's analysis of the density", "program": "our DFT code", "known_error": "In our tests on over 100 crystals, our DFT code's and VASP's mean charges of an element differed by 0.01 e in the median, and by about 0.3 e at most, in perchlorates, where our DFT code's match a calculation with all the electrons."}, "notes": ["Sites are numbered by element in the order of the structure's list, and are given only where an element's atoms differ by 0.05 e or more.", "A Bader charge is not an oxidation state: in a salt it's usually smaller, and in an alloy it also counts how the atoms share the space.", "Our own script averages the atoms' charges, and gives any maximum of the density on a bond between two like atoms of a non-metal or metalloid to those atoms.", "Electrons between the atoms, as in an electride, count as an atom's unless the density has a maximum there."], "structure": {"cell": {"a": 3.234, "c": 16.351}, "sites": [["Sc", "1a", 0, 0, 0], ["Sc", "2g", 0, 0, 0.1952], ["Sc", "2g", 0, 0, 0.3891], ["Rh", "2h", 0.5, 0.5, 0.0978], ["Rh", "2h", 0.5, 0.5, 0.2949], ["Al", "1d", 0.5, 0.5, 0.5]], "relaxed_in": "r²SCAN", "starting_structure": "a calculated one from the Open Quantum Materials Database"}, "values": {"mean_charges_e": {"Sc": 1.53, "Rh": -1.65, "Al": -1.07}, "charges_of_unlike_sites_e": {"Sc1": 1.58, "Sc2": 1.58, "Sc3": 1.46, "Rh1": -1.59, "Rh2": -1.71}, "mean_basin_volumes_Å3": {"Sc": 10.5, "Rh": 23.6, "Al": 23.9}}, "ground_state": {"method": "r²SCAN", "program": "our DFT code", "energy_above_hull_meV_per_atom": 12, "magnetic_order": "none"}, "run_times": {"this_property": ["Our DFT code, r²SCAN single point with Bader charges (10 atoms, 484 k-points): 21 s on 4 vCPUs (AMD EPYC)."]}}